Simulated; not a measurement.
{"series": "Guests making the same hops into vacancies of amorphous NbN, in which only the guest changes", "guest": "Mo", "host": "amorphous NbN", "what": "One Mo atom on a site of Nb, hopping into a vacancy of that site's element beside it. A real glass needn't diffuse by vacancies, which can close up, above all when it's warm.", "method": "Plane-wave PAW DFT in our DFT code, in neutral cells at the host's own lattice, with a Gaussian smearing of 0.1 eV and no vibrational terms. r²SCAN relaxed the atoms to about 0.025 eV/Å, and ran climbing-image elastic bands to 0.06, at the one k-point (¼, ¼, ¼) and without the program's default test that a top has only one unstable direction. Its energies are single points with a search for lower electronic states, on a shifted 2×2×2 mesh, with a smooth cutoff centred on 510 eV, and are extrapolated to no smearing. PBEsol and RPBE have the same structures, scaled to the host's volume in that functional, with no relaxation or search of their own, so a very low barrier can come out negative. They start from r²SCAN's state, or for a foreign guest from V to Ni afresh, with a moment on it.", "search": "The learned potential PET-MAD-S 1.6 tried 24 random vacancies, each with up to three of its nearest like atoms. 23 stayed open at both ends of a hop with a barrier, and each took its easiest such hop. r²SCAN ran 12 of them for the host's own atom, and these are among those that it confirmed. So they aren't a fair sample of all its sites, and probably favour that atom over a guest. A guest starts from that atom's band. The potential also relaxed three bowed paths for it, and r²SCAN ran the lowest that went another way, if that was about as low. Other neighbours' hops, and the vacancy's way back round the guest, weren't tried.", "definitions": "The substitution energy is that of exchanging a host atom for the guest, with both elements as reservoirs. It and the binding count from any lower state to which the host relaxed once its atom was put back (host_settled_by_eV). A vacancy's formation energy is against its own element too. The binding is positive where the guest makes the vacancy cheaper to form. The barrier is the path's top over its start. The activation over the host's own atom is the guest's barrier, less that atom's on the same hop and less the binding. An element's reference is its crystal, relaxed in each functional: body-centred cubic Mo; body-centred cubic Nb. A rate is (kT/h) exp(−barrier/kT), with that prefactor assumed, for a guest that is already at the start. It ignores the hop back, and so is no rate of diffusion. Neighbours lie within 0.45 Å of the sum of the two covalent radii. Charges and volumes are Bader's, and are null where the program warned of unstable basins at or beside the guest, and for Be, whose charges proved erratic. Moments are Hirshfeld's, and in a host that is otherwise no magnet a small one on the cell alone may be an artefact. atoms_near lists those within 3.6 Å of the guest, by their x, y and z from it in Å. band is at the one k-point, and gives each image's distance of the guest from its start in Å, and its energy in eV. Of the other bands, an unfinished one was usually stopped as too high, so its top is no saddle, and one to no well ends under 0.05 eV below its top. band's_warnings are the program's own codes. estimated_change_at_a_relaxed_volume_eV comes from the pressures and the bulk modulus, and isn't included in any value.", "lab_check": "This sort of host hasn't been checked. In metallic glasses, changes between guests in the main method's mean activation over the host's own atom missed those in measured activation energies of diffusion by 105% of their size.", "known_errors": "Sites differ, and one guest's barriers in one host scatter by a median 60% of their mean. A missed path leaves a barrier too high. Twice as many bowed paths from another seed moved 48 barriers by a mean of 0.000 eV (0.0% of their mean size). Going from the one k-point to the mesh moved 1309 barriers of voids and vacancies by a mean of 0.05 eV (5% of their mean size), and a 3×3×3 mesh then moved 16 voids' barriers by a mean of 0.02 eV (1% of their mean size). VASP's r²SCAN, on the same structures, differed from 23 barriers by a mean of 0.005 eV (0.5% of their mean size). The test of a top's order left 13 voids' barriers unchanged, 12 of them in metallic glasses. Three more, in trial cells of nitrides, gave no comparison, as the repeat found a lower start. No larger cell was tried.", "the_host": {"cells": "3 periodic cells with no surface, chosen from four or five for a low energy and no strong Bragg peak, though so small a cell can be partly ordered or demixed. Learned potentials quenched them from the melt (NEP89, under 1 GPa, at about 100 K/ps; PET-MAD-S 1.6 at about 200 K/ps), with springs to keep hot anions from pairing. The learned PET-MAD-S 1.6 annealed each briefly and kept whichever of 500 or more local disturbances, swaps of unlike atoms among them, lowered it, and r²SCAN relaxed it to about zero stress. Such a glass can still settle further, and a deposited film can be more porous, less pure or crystalline.", "atoms_in_a_cell": {"N": 56, "Nb": 56}, "in_r²SCAN_without_spin": {"density_g_cm3": 7.47, "one_cell's_rough_bulk_modulus_GPa": 240, "states_at_the_Fermi_level_per_eV_and_atom": 0.36, "mean_Bader_charges_e": {"N": -1.64, "Nb": 1.64}}}, "over_the_hops": {"on_Nb_sites": {"substitution_energy_eV": {"count": 4, "mean": {"r²SCAN": 1.36, "PBEsol": 1.33, "RPBE": 1.26}, "r²SCAN's_range": [1.01, 1.65], "r²SCAN's_standard_error": 0.15, "methods'_agreement_beyond_0.05_eV": {"on_each_member's_sign": {"agree": 4, "disagree": 0}, "on_each_pair's_order": {"agree": 6, "disagree": 0}}}, "binding_to_the_vacancy_eV": {"count": 4, "mean": {"r²SCAN": -0.17, "PBEsol": -0.13, "RPBE": -0.13}, "r²SCAN's_range": [-0.41, 0.09], "r²SCAN's_standard_error": 0.11, "methods'_agreement_beyond_0.05_eV": {"on_each_member's_sign": {"agree": 4, "disagree": 0}, "on_each_pair's_order": {"agree": 6, "disagree": 0}}}, "barrier_eV": {"count": 4, "mean": {"r²SCAN": 1.39, "PBEsol": 1.49, "RPBE": 1.44}, "r²SCAN's_range": [0.48, 2.19], "r²SCAN's_standard_error": 0.41, "methods'_agreement_beyond_0.05_eV": {"on_each_member's_sign": {"agree": 4, "disagree": 0}, "on_each_pair's_order": {"agree": 6, "disagree": 0}}}, "activation_over_the_host's_own_atom_eV": {"count": 4, "mean": {"r²SCAN": 0.14, "PBEsol": 0.08, "RPBE": 0.13}, "r²SCAN's_range": [-0.23, 0.42], "r²SCAN's_standard_error": 0.14, "methods'_agreement_beyond_0.05_eV": {"on_each_member's_sign": {"agree": 4, "disagree": 0}, "on_each_pair's_order": {"agree": 5, "disagree": 0, "too_close_to_tell": 1}}}}}, "hops": [{"hop": 1, "cell": 1, "between_sites_of": "Nb", "barrier_eV": {"r²SCAN": 2.19, "PBEsol": 2.3, "RPBE": 2.25}, "end_over_start_eV": {"r²SCAN": 0.41, "PBEsol": 0.33, "RPBE": 0.41}, "substitution_energy_eV": {"r²SCAN": 1.57, "PBEsol": 1.44, "RPBE": 1.44}, "binding_to_the_vacancy_eV": {"r²SCAN": 0.09, "PBEsol": 0.08, "RPBE": 0.11}, "activation_over_the_host's_own_atom_eV": {"r²SCAN": 0.1, "PBEsol": 0.14, "RPBE": 0.06}, "barrier_of_the_host's_own_atom_eV": {"r²SCAN": 2.01, "PBEsol": 2.09, "RPBE": 2.08}, "vacancy's_formation_energy_with_no_guest_eV": {"r²SCAN": 2.14, "PBEsol": 2.45, "RPBE": 1.7}, "log10_of_the_hop's_rate_per_s": {"100 °C": {"r²SCAN": -16.7, "PBEsol": -18.2, "RPBE": -17.5, "spread": 1.5}, "400 °C": {"r²SCAN": -3.3, "PBEsol": -4.1, "RPBE": -3.7, "spread": 0.8}}, "in_r²SCAN": {"with_no_vacancy": {"distance_from_the_site_Å": 0.0, "neighbours": {"N": {"count": 5, "shortest_Å": 2.15, "mean_Å": 2.18}, "Nb": {"count": 11, "shortest_Å": 2.78, "mean_Å": 3.1}}, "charge_e": 1.07, "volume_Å³": 13.5, "moment_μB": 0.0}, "at_the_start": {"neighbours": {"N": {"count": 5, "shortest_Å": 2.04, "mean_Å": 2.16}, "Nb": {"count": 9, "shortest_Å": 2.85, "mean_Å": 3.07}}, "charge_e": 1.25, "volume_Å³": 13.6, "moment_μB": 0.0, "atoms_near": "N 1.26 0.82 1.38; N -0.35 1.94 -0.77; N -0.67 -1.05 1.72; N 0.91 -1.92 -0.72; N -0.76 -0.29 -2.10; Nb -2.56 -1.00 0.76; Nb -2.12 1.86 0.48; Nb -0.42 0.89 2.77; Nb 1.37 -0.96 -2.48; Nb -0.06 -2.93 0.90; Nb -1.27 -2.25 -1.71; Nb 1.11 2.88 0.60; Nb 1.12 1.89 -2.39; N -3.16 0.46 -0.87; Nb -1.89 1.71 -2.32"}, "at_the_top": {"neighbours": {"N": {"count": 4, "shortest_Å": 2.0, "mean_Å": 2.08}, "Nb": {"count": 6, "shortest_Å": 2.59, "mean_Å": 3.13}}, "charge_e": 1.56, "volume_Å³": 13.3, "moment_μB": 0.7, "cell's_moment_μB": 0.9, "moment's_size_in_each_method_μB": {"r²SCAN": 0.7, "PBEsol": 0.0, "RPBE": 0.5}}, "moving_most_across_the_top": "the guest", "at_the_end": {"neighbours": {"N": {"count": 5, "shortest_Å": 2.02, "mean_Å": 2.09}, "Nb": {"count": 9, "shortest_Å": 2.97, "mean_Å": 3.08}}, "charge_e": 1.38, "volume_Å³": 13.6, "moment_μB": 0.0}, "jump_Å": 2.94, "neighbours_left_behind": 10, "other_atoms_that_moved_over_1_Å": [], "band": [[0.0, 0.0], [0.1, 0.13], [0.6, 1.23], [1.3, 2.33], [1.8, 1.78], [2.1, 1.24], [2.3, 1.16], [2.7, 1.0], [2.8, 0.93], [2.9, 0.55], [2.9, 0.46]], "moved_with_spin": false, "rise_in_the_cell's_pressure_from_start_to_top_GPa": -0.27, "estimated_change_at_a_relaxed_volume_eV": {"barrier": -0.01}}}, {"hop": 2, "cell": 1, "between_sites_of": "Nb", "barrier_eV": {"r²SCAN": 0.93, "PBEsol": 0.96, "RPBE": 1.04}, "end_over_start_eV": {"r²SCAN": 0.13, "PBEsol": 0.0, "RPBE": 0.16}, "substitution_energy_eV": {"r²SCAN": 1.22, "PBEsol": 1.18, "RPBE": 1.11}, "binding_to_the_vacancy_eV": {"r²SCAN": -0.09, "PBEsol": -0.1, "RPBE": -0.09}, "activation_over_the_host's_own_atom_eV": {"r²SCAN": 0.26, "PBEsol": 0.15, "RPBE": 0.23}, "barrier_of_the_host's_own_atom_eV": {"r²SCAN": 0.76, "PBEsol": 0.9, "RPBE": 0.91}, "vacancy's_formation_energy_with_no_guest_eV": {"r²SCAN": 1.62, "PBEsol": 2.1, "RPBE": 1.29}, "log10_of_the_hop's_rate_per_s": {"100 °C": {"r²SCAN": 0.3, "PBEsol": -0.1, "RPBE": -1.2, "spread": 1.5}, "400 °C": {"r²SCAN": 6.2, "PBEsol": 6.0, "RPBE": 5.3, "spread": 0.9}}, "in_r²SCAN": {"with_no_vacancy": {"distance_from_the_site_Å": 0.1, "neighbours": {"N": {"count": 5, "shortest_Å": 2.09, "mean_Å": 2.17}, "Nb": {"count": 10, "shortest_Å": 2.76, "mean_Å": 3.05}}, "charge_e": 1.07, "volume_Å³": 13.6, "moment_μB": 0.0}, "at_the_start": {"neighbours": {"N": {"count": 5, "shortest_Å": 2.04, "mean_Å": 2.17}, "Nb": {"count": 9, "shortest_Å": 2.75, "mean_Å": 3.05}}, "charge_e": 1.18, "volume_Å³": 13.7, "moment_μB": 0.0}, "at_the_top": {"neighbours": {"N": {"count": 4, "shortest_Å": 1.94, "mean_Å": 2.04}, "Nb": {"count": 9, "shortest_Å": 2.83, "mean_Å": 3.21}}, "charge_e": 1.35, "volume_Å³": 14.1, "moment_μB": 0.8, "cell's_moment_μB": 0.9, "moment's_size_in_each_method_μB": {"r²SCAN": 0.8, "PBEsol": 0.0, "RPBE": 0.4}, "atoms_near": "N -1.31 -0.91 1.10; N -0.57 -0.68 -1.80; N 1.42 1.36 -0.57; N -0.85 1.81 0.77; Nb -0.66 0.83 2.63; Nb 1.04 0.92 -2.55; Nb -2.04 -2.05 -0.65; Nb 2.21 1.49 1.47; N 2.96 -0.40 0.69; Nb 1.78 -1.26 2.30; N 2.26 -0.99 -2.00; Nb 0.16 3.23 -0.74; N -3.37 -0.43 -0.53; Nb -0.74 -2.40 2.51; N -0.46 2.43 -2.55; Nb 2.71 -2.29 -0.30; Nb 0.68 -2.53 -2.45"}, "moving_most_across_the_top": "the guest", "at_the_end": {"neighbours": {"N": {"count": 6, "shortest_Å": 2.07, "mean_Å": 2.14}, "Nb": {"count": 9, "shortest_Å": 2.82, "mean_Å": 3.09}}, "charge_e": 1.72, "volume_Å³": 11.3, "moment_μB": 0.0}, "jump_Å": 2.72, "neighbours_left_behind": 9, "other_atoms_that_moved_over_1_Å": [], "band": [[0.0, 0.0], [0.1, 0.16], [0.4, 0.56], [1.0], [1.5, 0.57], [1.7, 0.36], [2.0, 0.36], [2.4, 0.49], [2.6, 0.62], [2.7, 0.25]], "moved_with_spin": false, "rise_in_the_cell's_pressure_from_start_to_top_GPa": -0.41, "estimated_change_at_a_relaxed_volume_eV": {"barrier": -0.02}}}, {"hop": 3, "cell": 2, "between_sites_of": "Nb", "doubts": ["Some of these results are doubtful; see the notes after them."], "barrier_eV": {"r²SCAN": 1.94, "PBEsol": 2.16, "RPBE": 1.84}, "end_over_start_eV": {"r²SCAN": 1.37, "PBEsol": 1.6, "RPBE": 1.4}, "substitution_energy_eV": {"r²SCAN": 1.65, "PBEsol": 1.62, "RPBE": 1.55}, "binding_to_the_vacancy_eV": {"r²SCAN": -0.26, "PBEsol": -0.2, "RPBE": -0.19}, "activation_over_the_host's_own_atom_eV": {"r²SCAN": -0.23, "PBEsol": -0.23, "RPBE": -0.25}, "barrier_of_the_host's_own_atom_eV": {"r²SCAN": 2.43, "PBEsol": 2.58, "RPBE": 2.27}, "vacancy's_formation_energy_with_no_guest_eV": {"r²SCAN": 0.37, "PBEsol": 0.47, "RPBE": -0.12}, "log10_of_the_hop's_rate_per_s": {"100 °C": {"r²SCAN": -13.3, "PBEsol": -16.3, "RPBE": -11.9, "spread": 4.4}, "400 °C": {"r²SCAN": -1.4, "PBEsol": -3.0, "RPBE": -0.6, "spread": 2.4}}, "in_r²SCAN": {"with_no_vacancy": {"distance_from_the_site_Å": 0.1, "neighbours": {"N": {"count": 6, "shortest_Å": 2.09, "mean_Å": 2.27}, "Nb": {"count": 13, "shortest_Å": 2.63, "mean_Å": 3.3}}, "charge_e": 1.34, "volume_Å³": 13.3, "moment_μB": 0.0}, "at_the_start": {"neighbours": {"N": {"count": 5, "shortest_Å": 2.02, "mean_Å": 2.17}, "Nb": {"count": 9, "shortest_Å": 2.92, "mean_Å": 3.24}}, "charge_e": 1.47, "volume_Å³": 14.3, "moment_μB": 0.0, "atoms_near": "N 1.29 1.33 -0.78; N 0.64 -1.97 -0.05; N -1.84 -0.81 -0.69; N -1.53 1.13 1.33; N 1.25 0.22 1.94; Nb -0.76 -2.41 -1.47; N -1.19 -1.75 2.10; Nb 0.60 1.13 -2.78; Nb 2.34 -1.53 1.32; Nb 2.40 1.85 1.08; Nb -3.21 0.79 0.04; Nb -2.09 0.28 -2.55; Nb 3.11 0.08 -1.15; Nb -0.05 1.71 2.85; Nb 0.36 -1.13 3.39"}, "at_the_top": {"neighbours": {"N": {"count": 3, "shortest_Å": 1.96, "mean_Å": 2.0}, "Nb": {"count": 7, "shortest_Å": 2.93, "mean_Å": 3.16}}, "charge_e": 1.34, "volume_Å³": 16.1, "moment_μB": 1.3, "cell's_moment_μB": 1.4, "moment's_size_in_each_method_μB": {"r²SCAN": 1.3, "PBEsol": 0.7, "RPBE": 1.1}}, "moving_most_across_the_top": "the guest", "at_the_end": {"neighbours": {"N": {"count": 6, "shortest_Å": 2.02, "mean_Å": 2.24}, "Nb": {"count": 10, "shortest_Å": 2.79, "mean_Å": 3.26}}, "charge_e": 1.59, "volume_Å³": 13.1, "moment_μB": 0.8, "cell's_moment_μB": 0.7, "moment's_size_in_each_method_μB": {"r²SCAN": 0.8, "PBEsol": 0.0, "RPBE": 0.4}}, "jump_Å": 2.31, "neighbours_left_behind": 7, "other_atoms_that_moved_over_1_Å": [], "band": [[0.0, 0.0], [0.1, 0.34], [0.6, 1.01], [0.9, 0.83], [1.1, 0.97], [1.5, 1.93], [2.0, 1.5], [2.1, 1.32], [2.3, 1.28]], "moved_with_spin": false, "rise_in_the_cell's_pressure_from_start_to_top_GPa": 0.84, "estimated_change_at_a_relaxed_volume_eV": {"barrier": 0.01}}, "notes_on_the_results": {"doubts": ["The single points' electronic states put r²SCAN's barrier about 0.2 eV lower than those in which the atoms were moved."]}}, {"hop": 4, "cell": 3, "between_sites_of": "Nb", "barrier_eV": {"r²SCAN": 0.48, "PBEsol": 0.53, "RPBE": 0.63}, "end_over_start_eV": {"r²SCAN": -0.3, "PBEsol": -0.21, "RPBE": -0.19}, "substitution_energy_eV": {"r²SCAN": 1.01, "PBEsol": 1.06, "RPBE": 0.93}, "binding_to_the_vacancy_eV": {"r²SCAN": -0.41, "PBEsol": -0.3, "RPBE": -0.35}, "activation_over_the_host's_own_atom_eV": {"r²SCAN": 0.42, "PBEsol": 0.25, "RPBE": 0.47}, "barrier_of_the_host's_own_atom_eV": {"r²SCAN": 0.47, "PBEsol": 0.57, "RPBE": 0.51}, "vacancy's_formation_energy_with_no_guest_eV": {"r²SCAN": 1.53, "PBEsol": 1.88, "RPBE": 1.11}, "log10_of_the_hop's_rate_per_s": {"100 °C": {"r²SCAN": 6.3, "PBEsol": 5.8, "RPBE": 4.4, "spread": 1.9}, "400 °C": {"r²SCAN": 9.5, "PBEsol": 9.2, "RPBE": 8.5, "spread": 1.0}}, "in_r²SCAN": {"with_no_vacancy": {"distance_from_the_site_Å": 0.1, "neighbours": {"N": {"count": 5, "shortest_Å": 2.11, "mean_Å": 2.2}, "Nb": {"count": 8, "shortest_Å": 2.69, "mean_Å": 3.01}}, "charge_e": 0.95, "volume_Å³": 14.6, "moment_μB": 0.0}, "at_the_start": {"neighbours": {"N": {"count": 5, "shortest_Å": 2.02, "mean_Å": 2.16}, "Nb": {"count": 7, "shortest_Å": 2.78, "mean_Å": 3.0}}, "charge_e": 1.3, "volume_Å³": 13.6, "moment_μB": 0.0, "atoms_near": "N 0.95 0.05 -1.78; N -1.79 1.13 -0.48; N -1.03 -1.50 1.22; N -0.01 1.47 1.66; N 1.66 -1.18 0.89; Nb -2.63 -0.26 0.84; Nb 1.41 0.13 2.39; Nb -0.83 1.35 -2.31; Nb 0.12 -1.50 -2.67; Nb -1.80 -2.43 -0.69; N 2.33 2.16 0.39; Nb 0.60 -2.86 1.38; Nb -1.45 2.81 0.70"}, "at_the_top": {"neighbours": {"N": {"count": 5, "shortest_Å": 2.04, "mean_Å": 2.2}, "Nb": {"count": 8, "shortest_Å": 2.62, "mean_Å": 3.11}}, "charge_e": 1.2, "volume_Å³": 14.0, "moment_μB": 0.0, "atoms_near": "N 0.66 -0.78 -1.77; N -0.67 0.65 1.94; N 1.68 1.23 0.60; N -2.11 0.33 -0.32; N 1.04 -1.92 1.16; Nb -1.16 0.57 -2.27; Nb 0.69 2.64 -0.63; Nb 0.78 -0.71 2.68; Nb -1.99 2.05 0.90; Nb -2.99 -1.05 0.97; Nb -0.43 -2.30 -2.40; N -1.71 -2.51 1.50; Nb 0.80 2.24 2.50; Nb 1.73 1.04 -2.84; N -0.15 2.31 -2.72"}, "moving_most_across_the_top": "the guest", "at_the_end": {"neighbours": {"N": {"count": 4, "shortest_Å": 2.02, "mean_Å": 2.14}, "Nb": {"count": 8, "shortest_Å": 2.7, "mean_Å": 3.13}}, "charge_e": 1.1, "volume_Å³": 15.2, "moment_μB": 0.0}, "jump_Å": 2.62, "neighbours_left_behind": 9, "other_atoms_that_moved_over_1_Å": [], "band": [[0.0, 0.0], [0.5, 0.22], [1.0, 0.4], [1.3, 0.33], [1.6, 0.07], [1.6, 0.05], [2.0, 0.1], [2.5, -0.29], [2.6, -0.39]], "moved_with_spin": false, "rise_in_the_cell's_pressure_from_start_to_top_GPa": -0.51, "estimated_change_at_a_relaxed_volume_eV": {"barrier": -0.01}}}], "run_times": ["r²SCAN relaxations and elastic bands in our DFT code, for a hop into a vacancy, 7 runs (111 atoms): 33 to 56 s each on one H200.", "searches for lower electronic states, and single points in r²SCAN, PBEsol and RPBE, in our DFT code, 15 runs (111 to 112 atoms): 28 to 100 s each on one H200.", "a search for paths on the learned potential PET-MAD-S 1.6, 4 runs (111 atoms): 691 to 1,389 s each on 4 vCPUs (AMD EPYC).", "r²SCAN relaxations in our DFT code, of a guest on the host's site, 4 runs (112 atoms): 106 to 149 s each on 8 vCPUs (AMD EPYC).", "r²SCAN relaxations and elastic bands in our DFT code, for a hop into a vacancy (111 atoms): 35 s on one H100.", "r²SCAN relaxation of an element's crystal in our DFT code, 2 runs (1 atoms): 9 s each on 8 vCPUs (AMD EPYC).", "PBEsol relaxation of an element's crystal in our DFT code, 2 runs (1 atoms): 7 s each on 8 vCPUs (AMD EPYC).", "RPBE relaxation of an element's crystal in our DFT code, 2 runs (1 atoms): 6 s each on 8 vCPUs (AMD EPYC)."]}